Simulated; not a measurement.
{"formula": "YbAl2", "space_group": "Fd-3m", "property": "relaxed structure and ground state", "method": {"name": "rVV10", "program": "VASP 6.6.1", "in_general": "The crystal is relaxed with density functional theory in VASP, a plane-wave PAW code, using rVV10, a nonlocal van der Waals functional, with spin. DFT starts from a learned potential's guess (PET-MAD or PET-OMat) where that lies near the starting structure, and from the starting structure too where the guess goes far. A few collinear magnetic orders are tried wherever a moment survives, and the relaxation keeps the starting symmetry unless such an order lowers it. All this is at 0 K, for perfectly ordered crystals, without zero-point energy, spin–orbit coupling or a Hubbard U. VASP gives the energies, forces and stresses, and our own optimiser moves the atoms and the cell, with the stress corrected for the finite cutoff."}, "notes": ["Yb's 4f electrons are in the valence. Functionals often place such levels poorly, and we haven't tested rVV10 on them."], "values": {"volume_Å3_per_atom": 20.11, "density_g_per_cm3": 6.25, "formation_energy_eV_per_atom": -0.426, "band_gap_eV": 0.0, "magnetic_order": "none"}, "structure": {"origin_choice": 2, "cell": {"a": 7.845}, "sites": [["Yb", "8a", 0.125, 0.125, 0.125], ["Al", "16d", 0.5, 0.5, 0.5]], "relaxed_in": "rVV10", "starting_structure": "a calculated one from the Materials Project", "before_relaxation": {"space_group": "Fd-3m", "origin_choice": 2, "cell": {"a": 7.973}, "sites": [["Yb", "8a", 0.125, 0.125, 0.125], ["Al", "16d", 0.5, 0.5, 0.5]]}}, "notes_on_the_results": {"notes": ["Relaxed YbAl₂: space group Fd-3m, 6 atoms in the primitive cell, 20.11 Å³ per atom, 6.25 g/cm³", "Neighbours: Yb has 12 Al at 3.25 Å and 4 Yb at 3.40 Å. Al has 6 Al at 2.77 Å and 6 Yb at 3.25 Å [icosahedron].", "Formation energy: −0.426 eV per atom, from fcc Yb (space group Fm-3m) and fcc Al (space group Fm-3m).", "Magnetism: no moments. No lower state came from starting with parallel spins. The first, coarse run had moments, which died in the relaxation.", "Band gap (rVV10): none, so it is a metal. The density of states at the Fermi level, averaged over about 0.1 eV, is 0.97 per eV per atom."]}, "run_times": {"this_calculation": ["VASP, rVV10 single point, 4 runs (6 atoms): from 33 s (6×6×6 k-mesh, light settings) to 50 s (6×6×6 k-mesh, spin-polarised, light settings) on 16 vCPUs, summing to 2.8 min.", "The learned potential PET-OMat, finite-difference Hessian to precondition DFT's relaxation, 2 runs (6 atoms): 9 s each on 4 vCPUs (AMD EPYC).", "VASP, rVV10 relaxation, 2 runs (6 atoms, 5×5×5 k-mesh, spin-polarised, 3 steps): 4.2 to 6.0 min each on 16 vCPUs.", "VASP, rVV10 single point with band energies (6 atoms, 7×7×7 k-mesh, bands at 45 k-points): 67 s on 16 vCPUs (AMD EPYC).", "Together these used 3.8 vCPU-hours."]}}